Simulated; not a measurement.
{"material": "amorphous Al₂₆Ti₈Te₆₆ oxide", "family": "optical oxide films and glasses", "design": {"base": "Te", "second": "Ti", "second_percent": 8, "third": "Al", "third_percent": 26, "fourth": null, "fourth_percent": 0}, "nominal_atomic_percent": {"Al": 9.06, "O": 65.16, "Te": 23.0, "Ti": 2.79}, "method": "One cell of this glass, which learned potentials quenched from the melt and DFT then relaxed. One cell's values scatter about the glass's. Springs kept the hot anions from pairing. So fast a quench leaves more disorder than a real glass has, and the composition may really crystallise or unmix. VASP then calculated the cells in r²SCAN+rVV10 at one k-point, without spin. A cell counts as relaxed if no force is over 0.15 eV/Å. A learned potential proposes how the ions follow a strain or a field, and directions in which it slides are pinned. That can leave one cell's modulus a fifth too high. The moduli are Voigt's averages, an upper bound. Neighbours are counted within 1.32 times the cation's usual distance to its three nearest anions, and their means are over the cations. The mean bond length averages each kind of bond's median. The formation energy is from the elements' crystals and molecules, whose runs had their own cutoff and k-meshes, with no correction. The electrons' responses are plain r²SCAN's. The spectrum is of independent electrons on a finer mesh, with the empty bands raised by HSE06's shift. Tauc's line is fitted where α is 30,000 to 200,000 per cm, and no gap is given where it ends well below the cells' lowest transitions. The index is at 633 nm, from ε∞ in a finite field, with that spectrum's dispersion.", "check_against_measurements": {"summary": "Against measurements on dense films and bulk glasses of oxides and oxynitrides, this method's mean error, and its root-mean-square error in a change, were: density 1% low and 5% (45 cases); Young's modulus 18% low and 21% (29 cases); index 1% high and 3% (34 cases); dielectric constant κ 3% low and 37% (76 cases); Tauc gap 13% low and 23% (31 cases, and 1 with no value). Over amorphous materials of all sorts, they were 1% high and 2% for 50 bond lengths, and 1% high and 13% for 53 coordination numbers. No formation energy or thermal conductivity was compared.", "properties": {"density": {"bar": "met", "least_change_taken_as_resolved": "12%"}, "Young's modulus": {"bar": "missed, with an error in a change of 21% (23% among films), against a bar of 11% and 64% for predicting no change", "least_change_taken_as_resolved": "26%"}, "refractive index": {"bar": "missed, with an error in a change of 4.1% among films, against a bar of 3.5% and 19% for predicting no change", "least_change_taken_as_resolved": "7%"}, "dielectric constant κ": {"bar": "missed, with an error in a change of 37% (45% among films), against a bar of 15% and 90% for predicting no change", "least_change_taken_as_resolved": "57%"}, "Tauc gap": {"bar": "missed, with an error in a change of 23%, against a bar of 9% and 39% for predicting no change", "least_change_taken_as_resolved": "26%"}, "mean bond length": {"bar": "missed, with an error in a change of 2.7% among films, against a bar of 2% and 22% for predicting no change", "least_change_taken_as_resolved": "4%"}, "mean coordination number": {"bar": "missed, with an error in a change of 13% (15% among films), against a bar of 10% and 69% for predicting no change", "least_change_taken_as_resolved": "17%"}}}, "atoms_in_the_cell": {"Al": 8, "O": 64, "Te": 23, "Ti": 3}, "density_g_per_cm3": 4.829, "youngs_modulus_gpa": 56.284, "mean_coordination": 4.147, "mean_bond_length_angstrom": 1.904, "formation_energy_ev_per_atom": -1.736, "bulk_modulus_gpa": 31.381, "shear_modulus_gpa": 23.431, "failures": [], "structure_from_the_learned_potential": {"cubic_cell_side_angstrom": 11.228, "positions_angstrom": {"Al": [[8.232, 2.627, 2.88], [3.965, 2.97, 2.708], [5.619, 9.447, 1.496], [0.129, 7.605, 2.77], [8.714, 1.317, 11.1], [7.05, 6.695, 1.413], [8.258, 9.366, 2.548], [2.925, 5.195, 7.043]], "O": [[9.401, 7.955, 3.026], [1.3, 2.032, 4.167], [2.55, 4.22, 2.716], [5.312, 8.514, 4.777], [4.947, 4.41, 2.125], [6.788, 4.544, 8.29], [10.034, 2.626, 2.851], [9.561, 4.559, 7.787], [0.448, 0.708, 2.076], [10.009, 9.28, 6.191], [7.819, 4.112, 3.669], [3.624, 6.345, 4.413], [1.518, 2.355, 10.462], [6.745, 0.558, 6.281], [6.643, 6.448, 3.108], [4.569, 8.034, 2.157], [5.706, 2.162, 2.621], [2.569, 4.29, 5.571], [9.945, 9.038, 9.42], [4.934, 2.52, 9.489], [5.771, 6.133, 0.281], [9.501, 10.422, 1.891], [7.967, 2.261, 1.178], [10.08, 6.328, 9.89], [8.512, 10.851, 10.737], [1.935, 6.614, 7.283], [3.028, 9.95, 9.168], [7.854, 1.241, 3.875], [11.125, 2.399, 8.31], [2.389, 10.599, 0.634], [3.155, 1.83, 1.605], [3.878, 2.201, 4.307], [8.213, 9.538, 4.394], [5.47, 7.908, 7.637], [10.34, 2.822, 5.587], [4.629, 5.478, 7.095], [7.173, 8.438, 1.392], [0.642, 0.263, 6.96], [3.599, 4.243, 11.003], [2.577, 4.156, 8.396], [5.545, 11.176, 8.679], [1.091, 9.079, 7.811], [5.136, 9.548, 11.005], [4.557, 2.12, 6.785], [2.581, 1.424, 8.49], [11.037, 5.831, 2.32], [0.675, 9.375, 2.674], [10.417, 1.614, 11.1], [1.96, 7.085, 2.777], [2.946, 0.015, 5.596], [1.122, 7.583, 9.709], [3.17, 8.891, 6.593], [7.043, 5.898, 5.728], [7.425, 9.301, 6.788], [7.88, 6.799, 8.489], [7.701, 2.266, 9.948], [10.839, 7.93, 0.926], [8.774, 11.106, 8.11], [4.509, 10.699, 2.342], [10.746, 4.327, 11.225], [5.885, 0.814, 0.146], [8.501, 5.913, 0.874], [0.023, 7.504, 4.63], [6.853, 10.553, 2.356]], "Te": [[6.263, 5.007, 4.203], [2.707, 8.02, 8.47], [8.527, 10.741, 6.067], [6.24, 2.618, 11.207], [4.187, 11.011, 10.304], [8.343, 5.155, 9.294], [9.555, 2.713, 7.231], [0.378, 2.826, 0.742], [2.656, 0.138, 2.326], [0.864, 0.81, 8.887], [1.51, 9.949, 6.071], [11.112, 9.924, 1.033], [6.041, 1.647, 7.822], [5.364, 9.392, 6.489], [1.829, 5.369, 4.002], [6.045, 0.565, 3.605], [9.396, 7.829, 4.976], [2.755, 2.022, 5.798], [8.124, 9.751, 9.292], [4.072, 5.649, 0.956], [3.522, 8.149, 3.712], [10.813, 7.513, 8.578], [10.877, 1.243, 3.812]], "Ti": [[3.118, 3.074, 9.6], [6.231, 6.118, 7.358], [10.268, 6.041, 0.721]]}}, "structure_relaxed_by_dft": {"cubic_cell_side_angstrom": 11.408, "positions_angstrom": {"Al": [[8.392, 2.751, 2.888], [4.111, 2.974, 2.696], [5.657, 9.652, 1.48], [0.497, 7.708, 2.63], [8.942, 1.51, 11.284], [7.182, 6.864, 1.571], [8.174, 9.553, 2.821], [3.152, 5.232, 7.045]], "O": [[8.922, 8.023, 3.513], [1.23, 2.111, 4.277], [2.705, 4.242, 2.77], [5.389, 8.488, 4.9], [5.084, 4.39, 2.06], [6.866, 4.633, 8.42], [10.186, 2.741, 2.975], [9.682, 4.561, 8.215], [0.274, 0.687, 2.179], [9.965, 9.21, 5.974], [7.939, 4.266, 3.616], [3.749, 6.413, 4.45], [1.577, 2.685, 10.633], [6.83, 0.436, 6.388], [6.505, 6.497, 3.149], [4.685, 8.224, 2.206], [5.794, 2.136, 2.608], [2.675, 4.34, 5.595], [10.18, 9.291, 9.574], [5.002, 2.487, 9.658], [6.014, 6.232, 0.342], [9.653, 10.406, 2.358], [8.132, 2.341, 1.198], [10.012, 6.639, 10.226], [8.944, 11.163, 11.062], [2.188, 6.671, 7.281], [2.884, 10.12, 9.366], [7.953, 1.406, 3.923], [0.004, 2.397, 8.383], [2.39, 10.932, 0.531], [3.291, 1.901, 1.527], [3.886, 2.17, 4.286], [7.723, 10.205, 4.471], [5.483, 7.897, 7.678], [10.297, 2.966, 5.869], [4.871, 5.429, 6.952], [7.228, 8.62, 1.525], [0.807, 0.169, 7.235], [3.831, 4.464, 11.037], [2.858, 4.21, 8.418], [5.459, 11.236, 8.704], [1.007, 9.021, 7.855], [5.084, 9.662, 11.181], [4.639, 1.977, 6.784], [2.668, 1.514, 8.721], [11.395, 5.977, 2.249], [0.895, 9.518, 2.626], [10.642, 1.85, 11.261], [2.217, 7.175, 2.733], [2.896, 0.008, 5.55], [1.055, 7.507, 9.777], [3.156, 9.141, 6.777], [7.246, 5.972, 5.734], [7.5, 9.305, 6.9], [8.014, 6.858, 8.53], [7.884, 2.37, 10.113], [10.875, 8.137, 1.138], [8.737, 11.277, 8.365], [4.49, 10.833, 2.329], [10.921, 4.546, 11.378], [6.136, 0.737, 11.388], [8.671, 6.063, 1.166], [0.091, 7.643, 4.4], [6.903, 10.83, 2.253]], "Te": [[6.389, 5.053, 4.268], [2.619, 8.089, 8.535], [8.519, 10.756, 6.105], [6.342, 2.545, 11.318], [4.13, 11.099, 10.424], [8.329, 5.269, 9.491], [9.692, 2.729, 7.555], [0.405, 3.07, 0.68], [2.757, 0.216, 2.233], [0.973, 0.871, 9.076], [1.56, 10.1, 6.206], [11.157, 10.178, 1.277], [6.052, 1.474, 7.9], [5.516, 9.411, 6.573], [2.032, 5.396, 4.047], [6.247, 0.594, 3.64], [9.767, 7.536, 5.082], [2.823, 1.976, 5.795], [8.374, 10.044, 9.686], [4.311, 5.714, 0.95], [3.662, 8.238, 3.759], [10.827, 7.624, 8.831], [11.003, 1.319, 3.884]], "Ti": [[3.25, 3.203, 9.748], [6.39, 6.179, 7.368], [10.384, 6.237, 0.795]]}}, "run_times": ["melt and quench on the learned potential PET-MAD-S 1.6 (with VASP's single points, to correct its pressure), 6 runs (98 to 103 atoms): 7,157 to 8,438 s each on 4 vCPUs (AMD EPYC).", "r²SCAN+rVV10 relaxation in VASP, 6 runs (98 to 103 atoms): 414 to 3,698 s each on 16 vCPUs (AMD EPYC, Intel Xeon).", "r²SCAN response to a field in VASP, 4 runs (98 to 103 atoms): 1,820 to 2,872 s each on 16 vCPUs (AMD EPYC).", "r²SCAN+rVV10 force constants in VASP, 4 runs (98 to 103 atoms): 587 to 935 s each on 16 vCPUs (AMD EPYC, Intel Xeon).", "r²SCAN+rVV10 elastic constants in VASP, 6 runs (98 to 103 atoms): 747 to 2,038 s each on 16 vCPUs (AMD EPYC, Intel Xeon).", "HSE06 levels in VASP, 4 runs (98 to 103 atoms): 195 to 260 s each on 16 vCPUs (AMD EPYC).", "r²SCAN optical spectrum in VASP, 4 runs (98 to 103 atoms): 714 to 914 s each on 16 vCPUs (AMD EPYC, Intel Xeon)."]}